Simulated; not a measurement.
{"formula": "BP", "space_group": "F-43m", "property": "sound speeds, the Debye temperature, and rough estimates of the thermal conductivity", "method": {"name": "Christoffel's equation for sound, starting from the crystal as relaxed in BLYP", "program": "dft", "run_in": "BLYP", "by_quantity": ["Debye temperature, longitudinal speed of sound, transverse speed of sound: BLYP, from the elastic constants"], "in_general": "The elastic constants, from strained cells in the ground state's own method, give the speeds and the Debye temperature. Cahill's model gives the conductivity of a glass, and Slack's formula a rough one for the crystal, with no scattering calculated and the anharmonicity guessed from Poisson's ratio. In our test on 51 measured crystals, with r²SCAN's elastic constants, Slack's was typically off by a factor of 2.6, either way. The ground state's own program gives the stresses. Our own scripts fit the elastic constants to them, and apply the published formulas."}, "values": {"longitudinal_sound_speed_of_a_polycrystal_in_km/s": 11.22, "shear_sound_speed_of_a_polycrystal_in_km/s": 7.46, "Debye_mean_of_the_sound_speeds_in_km/s": 8.14, "highest_sound_speed_in_any_direction_in_km/s": 11.6, "lowest_sound_speed_in_any_direction_in_km/s": 6.86, "acoustic_impedance_of_a_polycrystal_in_MRayl": 32.1, "Debye_temperature_from_the_elastic_constants_in_K": 1054, "least_lattice_thermal_conductivity_at_300_K_by_Cahill's_model_in_W/(m_K)": 1.62, "lattice_thermal_conductivity_at_300_K_by_Slack's_formula_in_W/(m_K)": 415.7}, "structure": {"cell": {"a": 4.596}, "sites": [["B", "4a", 0, 0, 0], ["P", "4c", 0.25, 0.25, 0.25]], "relaxed_in": "BLYP", "starting_structure": "a measured one from the Crystallography Open Database"}, "notes_on_the_results": {"notes": ["Sound, from the elastic constants by the DFT code's BLYP: in a polycrystal 11.22 km/s lengthwise and 7.46 in shear, from a bulk modulus of 148 GPa, a shear modulus of 159 GPa and a density of 2.86 g/cm³. Its acoustic impedance is 32.1 MRayl.", "The three waves' speeds in km/s are 10.71, 7.88 and 7.88 along a. Over all directions they range from 6.86 to 11.60.", "Debye temperature: 1054 K, from a mean speed of 8.14 km/s, which is over the single crystal's directions and weights the slowest waves most.", "Cahill's model gives 1.62 W/(m K) at 300 K for the conductivity that its lattice would have as a glass, which is roughly the least that it could have.", "Slack's formula gives 420 W/(m K) at 300 K, for 2 atoms in the primitive cell and a Grüneisen parameter of 0.98, which is only guessed from Poisson's ratio, 0.11. No scattering of phonons was calculated."]}, "run_times": {"this_calculation": ["BLYP relaxation in a fixed cell for the elastic constants, 2 runs (2 atoms, 9×9×9 k-mesh, 3 steps): 2 s each on 4 vCPUs (Intel Xeon)."]}}